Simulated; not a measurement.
{"formula": "BaAl2Sb2O7", "space_group": "R32", "property": "elastic stiffness", "method": {"name": "r²SCAN, from the stresses under strains of about 1% with the atoms relaxed, at 0 K", "program": "dft", "known_error": "In our tests of r²SCAN on semiconductors and insulators without moments, the bulk modulus was typically 6% from the measured one (167 crystals), and the shear modulus 4%, mostly too high (57)."}, "notes": ["The constants are the independent ones, in Voigt's notation, with x along a and y in the plane of a and b.", "The first three moduli are a polycrystal's, as Hill's means of Reuss's and Voigt's bounds, and they give the sound speeds and the Debye temperature. The hydrostatic bulk modulus is a single crystal's, in the limit of zero pressure. The minimum conductivity is Cahill's estimate of what vibrations alone would carry in the same solid fully disordered, at high temperature, and isn't the crystal's.", "An elastically stable crystal can still have unstable vibrations.", "The values leave out spin–orbit coupling.", "The remaining notes are on the crystal's structure and ground state.", "The gap in r²SCAN is typically 20 to 30% too narrow, by our tests."], "structure": {"cell": {"a": 5.461, "c": 24.014}, "sites": [["Ba", "3a", 0, 0, 0], ["Al", "6c", 0, 0, 0.4286], ["Sb", "6c", 0, 0, 0.2205], ["O", "3b", 0, 0, 0.5], ["O", "18f", -0.0001, 0.5899, 0.0691]], "relaxed_in": "r²SCAN", "starting_structure": "a calculated one from the Materials Project"}, "values": {"bulk_modulus_GPa": 61.1, "shear_modulus_GPa": 24.6, "young_modulus_GPa": 65.1, "poisson_ratio": 0.32, "elastically_stable": true, "elastic_constants_GPa": {"C11": 124, "C12": 56.5, "C13": 31.6, "C33": 83.1, "C44": 15.1, "C14": 2.1}, "density_g_per_cm3": 4.39, "hydrostatic_bulk_modulus_GPa": 58.9, "bulk_modulus_bounds_GPa": [58.9, 63.3], "shear_modulus_bounds_GPa": [22.4, 26.8], "universal_anisotropy_index": 1.1, "bulk_over_shear_modulus": 2.48, "young_moduli_along_x_y_z_GPa": [93.4, 93.4, 72.0], "linear_compressibilities_along_x_y_z_per_TPa": [3.97, 3.97, 9.02], "longitudinal_sound_speed_km_per_s": 4.62, "transverse_sound_speed_km_per_s": 2.37, "mean_sound_speed_km_per_s": 2.65, "debye_temperature_K": 306, "minimum_lattice_thermal_conductivity_W_per_m_K": 0.78}, "ground_state": {"method": "r²SCAN", "program": "dft", "energy_above_hull_meV_per_atom": 2, "magnetic_order": "none"}, "run_times": {"this_property": ["r²SCAN relaxation in a fixed cell for the elastic constants, 4 runs (12 atoms, 108 k-points, 5 steps): 11 to 18 s each on 16 vCPUs (AMD EPYC), summing to 61 s.", "r²SCAN relaxation in a fixed cell for the elastic constants (12 atoms, 108 k-points, 2 steps): 9 s on 4 vCPUs (AMD EPYC).", "Together these used 17 vCPU-minutes."]}}